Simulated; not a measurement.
{"formula": "ZrSeS", "space_group": "P3m1", "property": "an insulator's optical gap, which is its quasiparticle gap less the exciton's binding", "method": {"name": "G₀W₀ with the Wannier–Mott model, starting from the crystal as relaxed in r²SCAN+rVV10", "program": "dft", "as_run": ["Optical gap by G₀W₀, with the Wannier–Mott model in place of the Bethe–Salpeter equation, in the DFT code, from r²SCAN's states on its structure from r²SCAN+rVV10. Spin–orbit coupling, phonons and the ions' screening are left out."], "by_quantity": ["optical gap: G₀W₀ and the Wannier–Mott model, for the lowest exciton, which may be dark or indirect; estimated for the indirect exciton, with the direct one at 2.20 eV, and with the binding by the Wannier–Mott model"], "in_general": "The lowest singlet exciton's binding energy is taken off G₀W₀'s gap from r²SCAN, which copper can make 1 eV too low. Spin–orbit coupling, phonons and the ions' screening are left out. The result missed 45 measured optical gaps above 3 eV by 0.4 eV on average, against HSE06's 0.8. It was 0.3 eV too high in d⁰ and f⁰ oxides under 5 eV, probably partly because our basis is incomplete, and averaged 0.3 too low above 5 eV. The DFT code calculates the quasiparticle levels and solves the equation. Our own scripts extrapolate both in k-points and basis, subtract the binding from the gap, and solve the Wannier–Mott model for an exciton that is too wide.", "caveats": ["No parameter was fitted to measurement, but r²SCAN is G₀W₀'s usual start here because it came nearest to measured gaps in tests, which may have included this crystal.", "Real crystals have S and Se mixed at random. This is an ordered model, with S on one side of each layer and Se on the other."]}, "notes": ["Optical gap by G₀W₀, with the Wannier–Mott model in place of the Bethe–Salpeter equation, in the DFT code, from r²SCAN's states on its structure from r²SCAN+rVV10. Spin–orbit coupling, phonons and the ions' screening are left out."], "caution": "Some of these results are doubtful; see the notes after them.", "structure": {"cell": {"a": 3.731, "c": 6.029}, "sites": [["Zr", "1a", 0, 0, 0], ["Se", "1b", "1/3", "2/3", 0.2686], ["S", "1c", "2/3", "1/3", 0.7697]], "relaxed_in": "r²SCAN+rVV10", "starting_structure": "a calculated one from the Materials Project"}, "values": {"optical_gap_by_G₀W₀_and_the_Wannier–Mott_model_in_eV": "1.51 (estimated for the indirect exciton, with the direct one at 2.20 eV, and with the binding by the Wannier–Mott model)", "energy_of_the_lowest_direct_exciton_by_G₀W₀_and_the_Wannier–Mott_model_in_eV": 2.2, "excess_of_the_least_direct_gap_over_the_band_gap_by_G₀W₀_before_the_exciton_in_eV": 0.69, "binding_energy_of_the_exciton_that_the_optical_gap_counts_in_eV": "0.06 (by the Wannier–Mott model)", "band_gap_by_G₀W₀_before_the_exciton_in_eV": 1.57, "is_found_to_have_a_dark_or_weak_lowest_exciton_with_no_bright_line_within_0.4_eV_(counted_as_no_if_its_brightness_isn't_calculated)": false}, "notes_on_the_results": {"notes": ["Band gap by G₀W₀: 1.57 eV, indirect, from Γ to L. The least direct gap is 2.26 eV, at Γ.", "The bands' curvature at r²SCAN's least direct gap suggests, by its mean over directions, an exciton with a radius of 16 Å, too wide for the equation's k-meshes, so the equation wasn't tried. The Wannier–Mott model stands in, with r²SCAN's masses and an electronic permittivity of 9.50 by perturbation theory. It gives a binding energy of 0.06 eV. The model is solved variationally, with a hydrogen-like orbit that has its own radius along each axis, since a mean over directions would bind this exciton too weakly. The exciton's brightness isn't calculated.", "Optical gap: 1.51 eV, with a numerical error of about 0.07 eV. That is an estimate of the indirect exciton's energy. Only the direct exciton is calculated, which lies at 2.20 eV, and the indirect one is taken to be bound as strongly. Light makes an indirect exciton only with a phonon, so absorption begins weakly."], "on_the_method": {"caveats": ["The bands' curvature at r²SCAN's least direct gap suggests, by its mean over directions, an exciton with a radius of 16 Å, too wide for the equation's k-meshes, so the equation wasn't tried. The Wannier–Mott model stands in, with r²SCAN's masses and an electronic permittivity of 9.50 by perturbation theory. It gives a binding energy of 0.06 eV.", "Optical gap: 1.51 eV, with a numerical error of about 0.07 eV. That is an estimate of the indirect exciton's energy."], "uncertainty_of_the_calculation": {"optical gap": "0.07 eV"}}}, "run_times": {"this_calculation": ["G₀W₀@r²SCAN quasiparticle energies with their ground state, 6 runs (3 atoms): from 6 s (9 k-points, 182 bands, 100 eV screening cutoff) to 41 s (9 k-points, 1,337 bands, 400 eV screening cutoff) on 4 vCPUs (Intel Xeon), summing to 2.2 min.", "r²SCAN+rVV10 single point with band energies (3 atoms, 375 k-points, bands at 48 k-points): 5 s on 4 vCPUs (Intel Xeon 6975P-C).", "r²SCAN single point, 2 runs (3 atoms): 6 s (144 k-points) and 7 s (600 k-points) on 4 vCPUs (AMD EPYC).", "r²SCAN single point with band energies, 4 runs (3 atoms): from 5 s (375 k-points, bands at 26 k-points) to 8 s (600 k-points, bands at 53 k-points) on 4 vCPUs, summing to 26 s.", "r²SCAN DFPT permittivity and Born charges with their ground state (3 atoms, 375 k-points, 2,688-point k-mesh for the field's response in a reduced basis): 66 s on one H100 GPU.", "Together these used 12 vCPU-minutes and 66 s of an H100."]}}